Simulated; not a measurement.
{"formula": "CsBrO3", "space_group": "R3m", "property": "Seebeck coefficient against doping and temperature", "of": {"carriers": "holes"}, "method": {"name": "Boltzmann equation at a constant relaxation time, on HSE06's bands with spin–orbit coupling, as our own script fitted them to its levels and r²SCAN's", "program": "The DFT code and BoltzTraP2 26.3.1", "known_error": "In our only tests with gaps over 1 eV in r²SCAN, on three oxides and TiCoSb, whose gaps reach 2.2 eV, it fell short of all 14 measured coefficients, typically by a third."}, "notes": ["BoltzTraP2 interpolated the bands from 108 k-points that symmetry leaves distinct, and misses further points near the edges by about 2 meV.", "Each mass is that of one parabolic band with as many holes and the same conductivity or Seebeck coefficient.", "The values without an axis are for grains of all orientations side by side.", "While one sign of carrier conducts, the coefficient depends on how the relaxation time changes with energy, and not on its length. The second set of values has scattering in proportion to the density of states, which in doped crystals missed measurements by more, nearly always falling short, and sometimes had the wrong sign.", "Doping only moves the Fermi level in the static crystal's bands, which is crude at 10²¹ per cm³. Phonon drag and polarons are left out, and whether the crystal can be so doped or so heated isn't calculated.", "The remaining notes are on the crystal's structure and ground state.", "The gap in r²SCAN is typically 20 to 30% too narrow, by our tests."], "caution": "Some of these results are doubtful; see the notes after them.", "values": {"net_doping_per_cm3": [1e+18, 1e+19, 1e+20, 1e+21], "seebeck_coefficient_microvolt_per_K": {"300 K": [597, 400, 211, 76], "600 K": [707, 509, 314, 148], "900 K": [774, 576, 380, 197]}, "seebeck_coefficient_with_scattering_by_density_of_states_microvolt_per_K": {"300 K": [533, 336, 150, 18], "600 K": [627, 429, 234, 63], "900 K": [689, 491, 294, 110]}, "seebeck_coefficient_by_axis_microvolt_per_K": {"a": {"300 K": [597, 399, 210, 77], "600 K": [710, 512, 318, 156], "900 K": [786, 588, 392, 211]}, "c": {"300 K": [597, 400, 212, 76], "600 K": [704, 506, 311, 141], "900 K": [765, 567, 370, 184]}}, "conductivity_over_relaxation_time_1e18_per_ohm_m_s": {"300 K": [0.012, 0.12, 1.2, 8.7], "600 K": [0.0092, 0.091, 0.89, 7.3], "900 K": [0.0068, 0.068, 0.67, 5.9]}, "conductivity_over_relaxation_time_by_axis_1e18_per_ohm_m_s": {"a": {"300 K": [0.0077, 0.077, 0.75, 5.6], "600 K": [0.006, 0.059, 0.58, 4.8], "900 K": [0.0046, 0.046, 0.45, 4.0]}, "c": {"300 K": [0.02, 0.2, 2.0, 15], "600 K": [0.016, 0.16, 1.5, 12], "900 K": [0.011, 0.11, 1.1, 9.5]}}, "fermi_level_below_the_valence_band_top_eV": {"300 K": [-0.12, -0.06, 0.01, 0.13], "600 K": [-0.3, -0.18, -0.06, 0.09], "900 K": [-0.51, -0.34, -0.15, 0.04]}, "conductivity_mass_in_electron_masses": {"300 K": [2.4, 2.4, 2.4, 3.2], "600 K": [3.1, 3.1, 3.2, 3.8], "900 K": [4.1, 4.1, 4.2, 4.8]}, "seebeck_mass_in_electron_masses": {"300 K": [2.2, 2.2, 2.3, 2.6], "600 K": [2.6, 2.6, 2.6, 3.0], "900 K": [2.9, 2.9, 3.0, 3.1]}, "highest_power_factor_over_relaxation_time_1e10_W_per_m_K2_s": {"300 K": 5.8, "600 K": 16, "900 K": 23}, "doping_at_that_power_factor_per_cm3": {"300 K": 3e+20, "600 K": 1e+21, "900 K": 1e+21}, "seebeck_coefficient_at_that_power_factor_microvolt_per_K": {"300 K": 136, "600 K": 148, "900 K": 197}, "gap_of_these_bands_eV": 5.54}, "structure": {"cell": {"a": 6.514, "c": 8.23}, "sites": [["Cs", "3a", 0, 0, 0], ["Br", "3a", 0, 0, 0.468], ["O", "9b", 0.1344, 0.8656, 0.3848]], "relaxed_in": "r²SCAN", "starting_structure": "a calculated one from the Materials Project"}, "ground_state": {"method": "r²SCAN", "program": "dft", "energy_above_hull_meV_per_atom": 135, "magnetic_order": "none"}, "notes_on_the_results": {"notes": ["The bands are r²SCAN's, corrected by a fit to HSE06's own levels at 80 k-points. Near the edges the fit misses a point that is left out of it by about 8 meV, on average.", "The bands have a gap of 5.54 eV, against a gap of 4.51 eV in r²SCAN with spin–orbit coupling.", "Within 0.3 eV of their top, the valence bands have maxima at the zone-boundary point k = (0, 0, 1.5) (one valley). Here k is in the reciprocal axes of the conventional cell. Valleys with a barrier of under 15 meV between them count as one.", "The highest power factor is sought among the dopings of 10¹⁷ to 10²¹ per cm³ that give the coefficient the carriers' own sign, and leave the Fermi level within 0.5 eV of the gap. At 600 and 900 K it is still rising at one of those limits."]}, "run_times": {"this_property": ["r²SCAN+SOC single point with band energies, 3 runs (5 atoms, 108 k-points): from 10 s (bands at 12 k-points) to 18 s (bands at 58 k-points) on 4 vCPUs (Intel Xeon), summing to 44 s.", "r²SCAN+SOC single point with band energies (5 atoms, 108 k-points, bands at 76 k-points): 11 s on 16 vCPUs (Intel Xeon).", "Gaussian-process model of a hybrid's correction to the bands, 4 runs: 1 to 3 s each on 4 vCPUs (AMD EPYC), summing to 8 s.", "HSE06+SOC single point with band energies, 3 runs (5 atoms, 54 k-points, light settings): from 46 s (bands at 28 k-points) to 2.1 min (bands at 20 k-points) on 16 vCPUs, summing to 3.9 min.", "BoltzTraP2, band interpolation and Boltzmann transport (5 atoms, 14 bands, 108 irreducible k-points): 10 s on 4 vCPUs (AMD EPYC).", "BoltzTraP2, band interpolation and search for valleys (5 atoms, 14 bands, 108 irreducible k-points): 4 s on 4 vCPUs (AMD EPYC).", "Together these used 70 vCPU-minutes."]}}